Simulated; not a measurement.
{"reaction": "[TiOF₂(OH)₂]²⁻ + HF ⇌ [TiOF₃(OH)]²⁻ + H₂O", "what": "Exchange of hydroxide, oxide or water for HF, to give Ti(IV) with 3 × fluoride, at a net charge of −2", "ligand": {"name": "fluoride", "as_a_neutral_molecule": "HF", "SMILES_without_its_movable_protons,_and_with_its_donors_numbered": "[F-:1]"}, "about": "An equilibrium in water at 25 °C and infinite dilution, of the sort that decides what wet etches, cleans and polishes dissolve and keep in solution. A complex here has one central atom, and is given in its lowest form found, with whatever number of bound waters that has. Ions and ligands are crossed to fill series, so many of these species would really precipitate, polymerise or react further, or form too slowly to be seen, and none of that is considered.", "series": ["Exchange of hydroxide, oxide or water for HF, to give M(IV) with 3 × fluoride, at a net charge of −2", "Exchange of hydroxide, oxide or water for L, with a charge of 0, to give Ti(IV) with 3 × L, at a net charge of −2", "Exchange of hydroxide, oxide or water for HF, to give Ti(IV) with n × fluoride, at a net charge of −2", "Exchange of hydroxide, oxide or water for HF, to give Ti(IV) with 3 × fluoride, at a net charge of q"], "method": {"solvent": "There are two models of the water, both inside a continuum. The fuller one gives each solute 12 explicit outer waters, beyond any that are bound to its centre. The other has no outer waters. The continuum has no hydrogen bonds, and hydrates small or highly charged ions too weakly, so without outer waters a reaction that neutralises charge is often too favourable by many powers of ten.", "structures": "The learned potential OrbMol-v2, with a cheap continuum and corrections from DFT, searched the number of bound waters, the donors, the protons' places, the shape and the conformation. The lowest forms were then relaxed in B3LYP-D4 by PySCF, in C-PCM water with SMD's radii, with def2-SVP on H to F, def2-TZVP on heavier atoms (less the main groups' f functions), and diffuse functions on N, chalcogens and halogens. They were ranked by their free energy in ωB97M-V, the main method, less 8 kJ/mol for each bound water, which is our estimate of its gain from outer waters. The lowest was given outer waters, as were any close second and any likely form with one or two more bound waters, which may last only among outer ones. The lowest of those was then taken, by that method and the potential's vibrations, or by DFT's own where those were in doubt. It's used in every method. The model with no outer waters uses the form from which that cluster was begun, which needn't be its own lowest. Except under its clusters, a species is described below as it is with no outer waters.", "outer_waters": "The learned potential searched about 250 arrangements of the outer waters on that form, and B3LYP-D4 relaxed the whole of the likeliest cluster in which the solute keeps its protons and ligands. Its vibrations are from one-sided differences of DFT's forces, less the potential's estimate of their anharmonic error. A solute X has the chemical potential of X(H₂O)₁₂, less that of (H₂O)₁₂ at a twelfth of the liquid's concentration. One minimum so stands for the liquid's many arrangements. Bound waters may come off as it relaxes, which leaves more than 12 outer ones, and those further ones are subtracted at water's own chemical potential. The solute's conformation isn't searched again among the waters, so it may keep an inner hydrogen bond that they would really open. A free ligand, or an ion with only water's ligands, usually has the mean of two or three independent searches. Any CCSD(T) value with outer waters is ωB97M-V's, plus what CCSD(T) changes in the reaction without them, in which each proton is for this counted as H₃O⁺ less H₂O. There is none if a species has another form among the waters.", "free_energies": "All methods share the terms for nuclear motion: a rigid rotor with B3LYP-D4's unscaled harmonic vibrations, from differences of its forces, with Grimme's free-rotor entropy for modes under about 100 cm⁻¹. Small imaginary wavenumbers, which waters' nearly free turns often give, count as real. The terms include the spin's multiplicity and the symmetry number, which for a complex and its clusters is that of its donors on the nearest ideal polyhedron, halved if it's chiral and its ligand isn't. A linear complex has the whole molecule's, if that is larger. Other forms, conformers and orbital degeneracy aren't counted. Solutes are at 1 mol/L, and water is the pure liquid.", "stand_ins": "So it searched again, with a closed-shell element standing in for the centre, for the forms and outer waters of [TiOF₂(OH)₂]²⁻, and for the forms and outer waters of [TiOF₃(OH)]²⁻. DFT relaxed both results with the real element, and the second was taken if it was clearly lower or a new form.", "energies": "Final energies are single points by PySCF, in the def2-TZVPD basis with density fitting, in SMD's continuum of water at 25 °C, with SMD18's radii for Br and I and at least 2 Å for each metal. Elements past Kr have def2's scalar-relativistic core potentials, and there is no other relativity, no spin–orbit coupling and no counterpoise correction. The second continuum is C-PCM, with 1.2 times the van der Waals radii (1.32 Å for H, and at least 2.4 Å for metals) and no surface tensions. The values in a vacuum are on the same structures. There most ions with two or more negative charges don't bind their last electrons, which only the basis holds in. CCSD(T) is a composite estimate of its basis limit in a vacuum, with ωB97M-V's solvation energy added: Hartree–Fock in quadruple zeta, MP2's correlation extrapolated from triple and quadruple zeta (both by PySCF), and Psi4's DLPNO-CCSD(T) less its local MP2 in triple zeta, with its normal cut-offs, but for a tight one on pairs and looser ones on triples. The bases are jun-cc-pV(n+d)Z for H, B to F and Al to Cl, cc-pwCVnZ for the d block, and aug-cc-pwCVnZ less its highest diffuse shell for the heavier p block, with core potentials from Cu on. The d block's outer cores and the heavier p block's d shells are correlated, and other cores are frozen. On 14 small reactions of ours, the local approximation was 0.014 eV (0.6% of their mean size) from canonical CCSD(T) on average, and at most 0.04 eV (3%), and bound every complex a little too weakly. The local approximation can err more for a metal's oxo ions than for other species. On seven such reactions it was within 0.04 eV of canonical CCSD(T) for four, and off by 1.0, 2.2 and 2.3 powers of ten for the rest, the last being for HMnO₄'s pKa with no outer waters, which it puts at −2.0 against the canonical −4.3 (about 50% off).", "water": "With outer waters, a water molecule's chemical potential is the step from (H₂O)₁₂ to (H₂O)₁₃, by the means of about 16 searches of each. Without them, it's that of one molecule in the continuum, at 55.34 mol/L.", "properties": "Charges, spins and Wiberg's bond orders are of ωB97M-V's orbitals in SMD, in intrinsic atomic orbitals that are built on the free atoms' Hartree–Fock orbitals. The frontier levels are that calculation's too, where the lowest empty one is often a diffuse state, and the dipole is about the centre of mass.", "tests": "Of 464 species that were searched again with twice the starts, 13 came out over 14 kJ/mol lower with outer waters, which is 2.5 powers of ten in a constant, and 13 as much higher. The largest fall was 25 kJ/mol. Of 925 searches of outer waters on ions that had several, 1 ended over 25 kJ/mol above their middle one, or the lower of two. Such a stray is left out, but wouldn't be noticed in a complex with a ligand, which nearly always has only one. In 189 reactions with no outer waters, ωB97M-V/def2-QZVPPD was 2.9 kJ/mol from the main method on average (4.2% of their free energies' mean size). In 189 reactions with no outer waters, ωB97M-V by Psi4 was 0.9 kJ/mol from the main method on average (1.3% of their free energies' mean size).", "runs": "The runs below include those on rival forms, whose warnings needn't apply to the forms that are used."}, "results": [{"model": "with 12 outer waters", "equation": "[TiOF₂(OH)₂]²⁻ + HF ⇌ [TiOF₃(OH)]²⁻ + H₂O", "known_error": "We found too few measured constants of this sort to check it. As a rough guide, this is the check of our binding constants. Against 553 binding constants that were measured, or follow from measured constants, ωB97M-V's values with 12 outer waters were 2.5 powers of ten off on average (50% of their mean size), with a mean error of +1.8.", "scatter": "Independent searches of one solute's outer waters scatter by about 6 kJ/mol, which here is a standard deviation of about 1.5 in the value.", "log₁₀ K of exchange": {"ωB97M-V": 7.2, "PBE0-D3(BJ)": 6.1, "r²SCAN-D4": 5.9, "CCSD(T)": 6.6}, "agreement": "The 4 methods agree in sign, and span 1.3, or 18% of ωB97M-V's value. They share the structures and the model of the water, whose errors aren't in that spread."}, {"model": "with no outer waters", "equation": "[TiOF₂(OH)₂]²⁻ + HF ⇌ [TiOF₃(OH)]²⁻ + H₂O", "known_error": "We found too few measured constants of this sort to check it. As a rough guide, this is the check of our binding constants. Against 553 binding constants that were measured, or follow from measured constants, ωB97M-V's values with no outer waters were 9.3 powers of ten off on average (185% of their mean size), with a mean error of +9.3.", "log₁₀ K of exchange": {"ωB97M-V": 12.2, "PBE0-D3(BJ)": 12.1, "r²SCAN-D4": 12.5, "LC-ωPBE-D3(BJ)": 12.7, "CCSD(T)": 11.6}, "agreement": "The 5 methods agree in sign, and span 1.1, or 9% of ωB97M-V's value. They share the structures and the model of the water, whose errors aren't in that spread.", "in_another_continuum": {"ωB97M-V in C-PCM": 13.1}}], "free_energy's_parts_kJ_per_mol": {"ωB97M-V energy in a vacuum": -86.8, "ωB97M-V SMD solvation": 5.2, "B3LYP-D4 nuclear motion, with spin and symmetry": 12.2, "total with no outer waters": -69.4, "ωB97M-V change to the model with outer waters": 28.5, "total with 12 outer waters": -41.0}, "species": [{"species": "[TiOF₂(OH)₂]²⁻", "spin": "singlet", "coordination_number": 5, "shape": "distorted square pyramidal", "bonds_to_the_centre": [{"donor": "F", "B3LYP-D4_lengths_Å": [1.924, 1.935], "ωB97M-V_bond_orders": [0.54, 0.52]}, {"donor": "O", "B3LYP-D4_lengths_Å": [1.689], "ωB97M-V_bond_orders": [1.65]}, {"donor": "OH", "B3LYP-D4_lengths_Å": [1.967, 1.974], "ωB97M-V_bond_orders": [0.62, 0.6]}], "ωB97M-V_charges_e": {"Ti": 1.45, "F, on average": -0.67, "OH, on average": -0.61, "O": -0.9}, "most_positive_proton": {"on": "O", "ωB97M-V_charge_e": 0.372, "B3LYP-D4_bond_length_Å": 0.968}, "ωB97M-V_levels_eV": {"highest filled": -9.746, "lowest empty": 0.932}, "ωB97M-V_dipole_D": 3.16, "ωB97M-V_SMD_solvation_energy_kJ_per_mol": -920.0, "CCSD_T1_diagnostic": 0.0244, "B3LYP-D4_zero_point_energy_kJ_per_mol": 81.8, "symmetry_number": 1, "searched": {"relaxations by the learned potential": 396, "constitutions ranked by DFT": 25, "forms that DFT began to relax": 15}, "other_forms": [{"form": "[TiF₂(OH)₄]²⁻", "spin": "singlet", "shape": "octahedral", "donors": {"F": 2, "OH": 4}, "free_energy_above_it_with_no_outer_waters_kJ_per_mol": {"ωB97M-V": 18.8, "PBE0-D3(BJ)": 23.0, "r²SCAN-D4": 13.3, "LC-ωPBE-D3(BJ)": 28.0}}], "forms_compared_with_outer_waters": {"about": "Each is from its own search, and as DFT left it. Their free energies are by ωB97M-V and the learned potential's vibrations, and are unsure by about 10 kJ/mol. ", "forms": [{"form": "[TiOF₂(OH)₂]²⁻", "spin": "singlet", "shape": "square pyramidal", "donors": {"F": 2, "OH": 2, "O": 1}, "free_energy_kJ_per_mol": 0}, {"form": "[TiF₂(OH)₄]²⁻", "spin": "singlet", "shape": "octahedral", "donors": {"F": 2, "OH": 4}, "free_energy_kJ_per_mol": 16}]}, "its_clusters_with_outer_waters": [{"hydrogen_bonds_given_to_the_outer_waters": 1, "hydrogen_bonds_taken_from_them": 10, "ωB97M-V_charge_on_them_e": -0.65, "B3LYP-D4_bonds_to_the_centre_Å": {"F": [1.906, 1.966], "O": [1.694], "OH": [1.937, 1.971]}, "ωB97M-V_chemical_potential_less_that_with_no_outer_waters_kJ_per_mol": -43.5}]}, {"species": "HF", "spin": "singlet", "most_positive_proton": {"on": "F", "ωB97M-V_charge_e": 0.511, "B3LYP-D4_bond_length_Å": 0.936}, "ωB97M-V_most_negative_donor's_charge_e": -0.51, "ωB97M-V_levels_eV": {"highest filled": -14.327, "lowest empty": 2.126}, "ωB97M-V_dipole_D": 2.17, "ωB97M-V_SMD_solvation_energy_kJ_per_mol": -17.9, "CCSD_T1_diagnostic": 0.01, "B3LYP-D4_zero_point_energy_kJ_per_mol": 23.4, "symmetry_number": 1, "searched": {"relaxations by the learned potential": 88, "constitutions ranked by DFT": 1, "forms that DFT began to relax": 1}, "its_clusters_with_outer_waters": [{"hydrogen_bonds_given_to_the_outer_waters": 1, "hydrogen_bonds_taken_from_them": 2, "ωB97M-V_charge_on_them_e": 0.17, "ωB97M-V_chemical_potential_less_that_with_no_outer_waters_kJ_per_mol": -12.1}, {"hydrogen_bonds_given_to_the_outer_waters": 1, "hydrogen_bonds_taken_from_them": 1, "ωB97M-V_charge_on_them_e": 0.16, "ωB97M-V_chemical_potential_less_that_with_no_outer_waters_kJ_per_mol": -9.1}, {"hydrogen_bonds_given_to_the_outer_waters": 1, "hydrogen_bonds_taken_from_them": 2, "ωB97M-V_charge_on_them_e": 0.17, "ωB97M-V_chemical_potential_less_that_with_no_outer_waters_kJ_per_mol": -8.6}]}, {"species": "[TiOF₃(OH)]²⁻", "spin": "singlet", "coordination_number": 5, "shape": "distorted square pyramidal", "opposite_each_other": ["F and F"], "bonds_to_the_centre": [{"donor": "F", "B3LYP-D4_lengths_Å": [1.919, 1.919, 1.927], "ωB97M-V_bond_orders": [0.54, 0.54, 0.53]}, {"donor": "O", "B3LYP-D4_lengths_Å": [1.684], "ωB97M-V_bond_orders": [1.67]}, {"donor": "OH", "B3LYP-D4_lengths_Å": [1.961], "ωB97M-V_bond_orders": [0.62]}], "ωB97M-V_charges_e": {"Ti": 1.48, "F, on average": -0.66, "OH": -0.61, "O": -0.88}, "most_positive_proton": {"on": "O", "ωB97M-V_charge_e": 0.373, "B3LYP-D4_bond_length_Å": 0.968}, "ωB97M-V_levels_eV": {"highest filled": -9.9, "lowest empty": 0.95}, "ωB97M-V_dipole_D": 3.05, "ωB97M-V_SMD_solvation_energy_kJ_per_mol": -901.9, "CCSD_T1_diagnostic": 0.0244, "B3LYP-D4_zero_point_energy_kJ_per_mol": 54.3, "symmetry_number": 1, "searched": {"relaxations by the learned potential": 528, "constitutions ranked by DFT": 21, "forms that DFT began to relax": 23}, "other_forms": [{"form": "[TiF₃(OH)₃]²⁻", "spin": "singlet", "shape": "octahedral", "donors": {"F": 3, "OH": 3}, "free_energy_above_it_with_no_outer_waters_kJ_per_mol": {"ωB97M-V": 17.8, "PBE0-D3(BJ)": 22.2, "r²SCAN-D4": 11.8, "LC-ωPBE-D3(BJ)": 27.4}}], "B3LYP-D4_harmonic_wavenumbers_cm⁻¹": "84 179 215 232 264 268 278 296 402 491 508 528 632 889 3814", "B3LYP-D4_atoms_Å": "Ti 0.000 0.000 0.000; F -0.620 -1.579 -0.898; F 1.093 0.300 -1.559; F -1.652 -0.048 0.975; O -0.230 1.947 0.049; O 1.141 -0.455 1.152; H 0.463 2.415 -0.438", "forms_compared_with_outer_waters": {"about": "Each is from its own search, and as DFT left it. Their free energies are by ωB97M-V and the learned potential's vibrations, and are unsure by about 10 kJ/mol. ", "forms": [{"form": "[TiOF₃(OH)]²⁻", "spin": "singlet", "shape": "square pyramidal", "donors": {"F": 3, "OH": 1, "O": 1}, "free_energy_kJ_per_mol": 0}, {"form": "[TiF₃(OH)₃]²⁻", "spin": "singlet", "shape": "octahedral", "donors": {"F": 3, "OH": 3}, "free_energy_kJ_per_mol": 22}]}, "its_clusters_with_outer_waters": [{"hydrogen_bonds_given_to_the_outer_waters": 1, "hydrogen_bonds_taken_from_them": 8, "ωB97M-V_charge_on_them_e": -0.5, "B3LYP-D4_bonds_to_the_centre_Å": {"F": [1.913, 1.915, 1.915], "O": [1.699], "OH": [1.934]}, "ωB97M-V_chemical_potential_less_that_with_no_outer_waters_kJ_per_mol": -34.0}], "the_first_cluster's_B3LYP-D4_atoms_Å": "Ti 0.000 0.000 0.000; F -0.555 -1.189 -1.395; F 1.400 0.536 -1.190; F -1.815 -0.110 0.594; O -0.091 1.832 0.612; O 0.857 -0.896 1.162; H 0.763 2.318 0.635; O -2.571 -2.964 -0.935; H -2.507 -3.150 0.032; H -1.866 -2.303 -1.105; O -2.193 -3.554 1.758; H -2.322 -2.727 2.270; H -1.218 -3.616 1.628; O 2.439 3.029 0.953; H 2.361 3.736 1.610; H 2.665 2.218 1.475; O 1.280 1.089 4.585; H 0.522 1.531 4.132; H 1.030 0.141 4.521; O -0.939 2.021 3.178; H -1.544 1.273 3.311; H -0.646 1.936 2.230; O -2.349 -0.991 3.073; H -1.447 -1.133 3.436; H -2.190 -0.622 2.176; O 2.855 0.676 2.311; H 2.431 0.892 3.174; H 2.191 0.086 1.880; O -2.145 3.443 -0.083; H -1.388 2.851 0.171; H -2.617 3.601 0.748; O 0.328 -1.402 3.778; H 0.570 -1.262 2.826; H 0.574 -2.318 3.976; O 4.011 0.289 -0.453; H 3.966 0.432 0.506; H 3.078 0.379 -0.743; O 0.506 -3.617 1.104; H 0.694 -2.645 1.090; H 1.119 -3.979 1.761; O -1.812 -5.288 -2.175; H -2.620 -5.650 -2.568; H -2.103 -4.449 -1.735"}], "run_times": ["a search by a learned potential (OrbMol-v2, with a cheap continuum), with single points by B3LYP-D4 in C-PCM water in PySCF, 4 runs (2 to 11 atoms): 18 to 92 s each on 8 vCPUs (AMD EPYC).", "relaxation of the likeliest forms by B3LYP-D4 in C-PCM water, in PySCF, 5 runs (11 to 14 atoms): 138 to 289 s each on 8 vCPUs (AMD EPYC, Intel Xeon).", "a search by a learned potential (OrbMol-v2, with a cheap continuum), with single points and forces by B3LYP-D4 in C-PCM water in PySCF, 2 runs (13 to 14 atoms): 216 to 238 s each on 8 vCPUs (AMD EPYC).", "a search by a learned potential (OrbMol-v2, with a cheap continuum and a closed-shell stand-in for the centre), with single points and forces by B3LYP-D4 in C-PCM water in PySCF, 2 runs (13 to 14 atoms): 203 to 209 s each on 8 vCPUs (AMD EPYC).", "relaxation of the likeliest forms by B3LYP-D4 in C-PCM water, in PySCF, 3 runs (2 to 10 atoms): 16 to 200 s each on 4 vCPUs (AMD EPYC).", "vibrations by B3LYP-D4 in C-PCM water, in PySCF, 6 runs (2 to 11 atoms): 5 to 244 s each on 4 vCPUs (AMD EPYC).", "def2-TZVPD single points in PySCF, in four functionals in SMD water, and in ωB97M-V also in C-PCM and a vacuum, 12 runs (2 to 11 atoms): 9 to 267 s each on 4 vCPUs (AMD EPYC).", "a search for forms with more bound waters by a learned potential (OrbMol-v2, with a cheap continuum), with single points by B3LYP-D4 in C-PCM water in PySCF, 2 runs (13 to 14 atoms): 33 to 37 s each on 8 vCPUs (AMD EPYC).", "a search of outer waters by a learned potential (OrbMol-v2, with a cheap continuum), 7 runs (38 to 47 atoms): 374 to 795 s each on 32 vCPUs (AMD EPYC, Intel Xeon).", "relaxation with outer waters by B3LYP-D4 in C-PCM water, in PySCF, 11 runs (38 to 47 atoms): 313 to 1,182 s each on 16 vCPUs (AMD EPYC, Intel Xeon).", "a search of outer waters by a learned potential (OrbMol-v2, with a cheap continuum), with a closed-shell stand-in for the centre, 4 runs (43 to 47 atoms): 600 to 1,045 s each on 32 vCPUs (AMD EPYC, Intel Xeon).", "def2-TZVPD single points in PySCF, in three functionals in SMD water, 4 runs (43 to 47 atoms): 643 to 1,170 s each on 16 vCPUs (AMD EPYC).", "vibrations with outer waters by B3LYP-D4 in C-PCM water, in PySCF, 5 runs (38 to 44 atoms): 856 to 2,196 s each on 32 vCPUs (AMD EPYC).", "def2-TZVPD single points in PySCF, in three functionals in SMD water, 3 runs (38 atoms): 551 to 857 s each on 8 vCPUs (AMD EPYC, Intel Xeon)."]}